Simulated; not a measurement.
{"formula": "Pd2TiIn", "space_group": "P4/mmm", "property": "optical response and colour of a metal", "method": {"name": "r²SCAN", "program": "dft", "known_error": "In our tests on 21 metals, its reflectance near 633 nm missed the measured one by 4 percentage points in the median, but by 19 to 28 in copper, TiN and AuAl₂, and in an earlier test by 38 in VN."}, "notes": ["The spectrum is that of independent particles, without local fields or spin–orbit coupling. The free electrons' damping isn't calculated, but taken as 0.1 eV. The transitions between bands are smeared by 0.1 eV, and their lifetimes, which would smooth peaks and dips, are left out.", "A reflectance is a flat surface's at normal incidence, and the colour is that of its mirror reflection in daylight. They and ε are means over polarisations. The film is free-standing and has that mean ε, and the sunlight is AM1.5G. The sphere is far smaller than the wavelength, and a value for a range is a mean over photon energy. The dip is the lowest clear local minimum from 390 to 750 nm, and its place is only rough.", "The lowest plasmon is taken as the first energy at which ε₁ rises through zero with an ε₂ under 2, or under 5 if that zero is sharp. The strongest peak of energy loss can lie far higher. Over 8 eV ε₁ often grazes zero, so the plasmon can be many eV wide, and another zero could have counted. Its energy hasn't been tested against measurement."], "values": {"unscreened_plasma_energy_of_free_electrons_eV": 4.01, "least_unscreened_plasma_energy_over_polarisations_eV": 2.85, "polarisation_of_plasmon_and_onset": "across c", "lowest_plasmon_eV": 12.55, "interband_onset_eV": null, "reflectance_percent": {"450 nm": 49, "550 nm": 49, "633 nm": 54, "650 nm": 55}, "permittivity_at_633_nm": {"ε1": 0.52, "ε2": 20}, "dip_in_reflectance": {"wavelength_nm": 560, "reflectance_percent": 49}, "interband_ε2": {"0.5 eV": 23, "0.75 eV": 29, "1 eV": 31, "1.25 eV": 25, "1.5 eV": 26, "2 eV": 19, "3 eV": 12, "5 eV": 12}, "colour_CIELAB": {"L*": 77, "a*": 0, "b*": 1, "C*": 1}, "sunlight_absorbed_by_an_opaque_piece_percent": 45, "daylight_through_a_10_nm_film_percent": 23, "width_of_hyperbolic_range_eV": 0.0, "absorption_of_a_small_sphere_in_water_um2_per_um3": {"400 to 700 nm": 15, "700 to 1350 nm": 4.8}, "mean_interband_ε2_from_800_to_2500_nm": 27}, "structure": {"cell": {"a": 3.251, "c": 6.321}, "sites": [["Pd", "2g", 0, 0, 0.2207], ["Ti", "1c", 0.5, 0.5, 0], ["In", "1d", 0.5, 0.5, 0.5]], "relaxed_in": "r²SCAN", "starting_structure": "a calculated one from the Alexandria database"}, "ground_state": {"method": "r²SCAN", "program": "dft", "energy_above_hull_meV_per_atom": 23, "magnetic_order": "none"}, "notes_on_the_results": {"notes": ["The free electrons' plasma energy is 4.01 eV (4.5 across c and 2.9 along c). The plasmon is given for light polarised across c, where the crystal conducts best. That polarisation's ε₁ first rises through zero at 0.83 eV, but with an ε₂ of 28 that is too damped to count as a plasmon. The lowest zero that is sharp, or has little loss, is the plasmon at 12.55 eV.", "Up to 8 eV, the mean ε₂ of the transitions between bands has local peaks of 32 at 0.9 eV and 17 at 3.8 eV. For light polarised across c, the ε₂ of the transitions between bands is already over 1 at 0.3 eV, the lowest energy that is looked at, so no onset is given. A clear window, in which it stays under 1 just above the plasmon, is looked for only where the plasmon lies under 5 eV.", "At 633 nm, by axis, ε is −1.5 + 20i across c and 4.6 + 20i along c. Depending on the polarisation, it reflects 55% across c and 50% along c, a contrast of 5 points.", "Between 0.5 and 5 eV, a small sphere of it in water absorbs with its most prominent peak at 4.36 eV, where its cross-section for each volume is 45 μm² per μm³ and ε is −2.2 + 9.7i for the polarisation that absorbs most. The sphere's plasmon needs ε₁ near −3.5 and a small ε₂.", "From 2.64 eV to 3.31 eV, ε₁ is negative for one polarisation and positive for another, and that is the widest of several such stretches. But to count as hyperbolic it has to be larger in size than ε₂ in both, and no such range is 0.05 eV wide. Within that stretch it comes nearest at 3.00 eV, where ε is 4.7 + 12i across c and −4.1 + 11i along c.", "The remaining notes are on the crystal's structure and ground state.", "The crystal lies 23 meV per atom above another structure of this formula, one from the Materials Project in space group Fm-3m."]}, "run_times": {"this_property": ["r²SCAN single point with independent-particle optics (4 atoms, 968 k-points, 484-point k-mesh for the optics, 68 bands, k·p interpolation between the k-points): 25 s on 4 vCPUs (Intel Xeon)."]}}